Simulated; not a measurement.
{"material": "Ni(111) on S-ended Ti₂SC(0001) (211 MAX structure)", "family": "metal films on conducting carbides and nitrides", "design": {"metal": "Ni(111)", "substrate": "Ti2SC(0001):S"}, "interface": "Ni(111) on S-ended Ti₂SC(0001) (211 MAX structure)", "metal_structure": "fcc", "model": "A clean film on a clean face, at 0 K. It is strained to a common cell with at least six of its atoms to a layer, and never to a smaller one or a multiple of that, even where the two lattices match, so it usually meets the face at many different sites. The work of adhesion is the work to part them, or twice the metal's surface energy if that is less. The contact angle follows from it by the Young–Dupré equation.", "method": "r²SCAN+rVV10 with PAW at 450 eV, in the DFT code. The learned potential PET-MAD searched for the face's reconstruction and the film's placing, and DFT relaxed the lowest that it found, with the ceramic's lower half held and the film's outer layers rigid. There is no dipole correction. Each material's crystal and surface energy, and an insulator's band edges, were calculated once beforehand, and aren't among this design's timed runs.", "check_against_measurements": {"summary": "The work of adhesion was compared with published wetting, mostly read at second hand (Samsonov 1980, Xiao 1996, Nicholas 1998, Frage 2002, and others). Nearly all is of liquid drops, whose works were divided by 0.78, the median ratio of the liquids' measured tensions to the calculated surface energies. Only six pairs on these crystals were scored, too few for a verdict. Changes between Ag, Cu, Co and Ni on TiN were 0.89 J/m² off, against 1.68 for predicting none. The one change of substrate was 2.7 J/m² off, against a single doubtful angle for Co on ZrN, so the least change is supported only for a change of metal. On TiN and TiC, Ag, Cu, Co and Sn came out 0.5 to 1.2 J/m² too high. Pairs that reacted in the laboratory or were disputed were left out, though some are allowed here, such as Co on TiC. The angle was not scored, and the height is unchecked. Those six are all on the rock salt structure. Two that were found later, Cu on Mo₂C and Ag on Ti₂SnC, were missed by 0.1 and 0.2 J/m². The second was calculated to wet fully, so its value is just twice silver's surface energy. The other structures are unchecked, as are films of Sb, Bi and compounds.", "properties": {"work of adhesion": {"bar": "missed, with an error in a change of 1.30 J/m² where at most 0.45 was allowed, on 4 independent changes where 8 were needed", "least_change_taken_as_resolved": "1.5 J/m²"}}}, "warnings": ["This face's ending names its highest atoms, or an ionic crystal's highest cation, which needn't make up its whole outer plane.", "The pair was screened for reactions by a potential with no spin, which can miss this metal's."], "caution": "Some of these results are doubtful; see the notes after them.", "work_of_adhesion_J_per_m2": 2.43, "work_to_part_J_per_m2": 2.43, "work_to_part_before_sides_relax_J_per_m2": 2.64, "work_to_part_by_PET_MAD_J_per_m2": 2.0, "given_back_as_sides_relax_J_per_m2": {"film": 0.03, "ceramic": 0.18}, "contact_angle_degrees": 91, "metal_surface_energy_J_per_m2": 2.47, "ceramic_surface_energy_mean_of_both_faces_J_per_m2": 2.76, "first_layer_above_highest_ceramic_atom_angstrom": 1.89, "first_layer_to_nearest_ceramic_atom": {"Ni–S": {"least_angstrom": 2.14, "mean_angstrom": 2.27, "film_atoms": 12, "film_atoms_near_the_least": 12, "near_means_within_angstrom": 0.35}, "Ni–Ti": {"least_angstrom": 3.49, "mean_angstrom": 3.76, "film_atoms": 12, "film_atoms_near_the_least": 7, "near_means_within_angstrom": 0.35}, "Ni–C": {"least_angstrom": 4.79, "mean_angstrom": 4.89, "film_atoms": 12, "film_atoms_near_the_least": 12, "near_means_within_angstrom": 0.35}}, "in_the_top_angstrom_of_a_cell_of_the_bare_face": "1 S", "area_angstrom2": 61.9, "film_principal_strains": [-0.0043, -0.0043], "angle_as_laid_between_film_shortest_in_plane_bond_and_face_shortest_repeat_degrees": 10.9, "k_mesh": [4, 4, 1], "crystals": ["Ti₂SC is indexed in P63/mmc, with a = 3.195 Å, c = 11.201 Å, as DFT relaxed it. It started from the Crystallography Open Database's entry 9008971, which PET-MAD relaxed first."], "structure_relaxed_by_PET_MAD": {"cell_angstrom": [[-1.598, 8.302, 0.0], [-7.989, 2.767, 0.0], [0.0, 0.0, 28.4]], "elements": ["S", "S", "S", "S", "S", "S", "S", "Ti", "Ti", "Ti", "Ti", "Ti", "Ti", "Ti", "C", "C", "C", "C", "C", "C", "C", "Ti", "Ti", "Ti", "Ti", "Ti", "Ti", "Ti", "S", "S", "S", "S", "S", "S", "S", "Ti", "Ti", "Ti", "Ti", "Ti", "Ti", "Ti", "C", "C", "C", "C", "C", "C", "C", "Ti", "Ti", "Ti", "Ti", "Ti", "Ti", "Ti", "Ni", "Ni", "Ni", "Ni", "Ni", "Ni", "Ni", "Ni", "Ni", "Ni", "Ni", "Ni", "Ni", "Ni", "Ni", "Ni", "Ni", "Ni", "Ni", "Ni", "Ni", "Ni", "Ni", "Ni", "Ni", "Ni", "Ni", "Ni", "Ni", "Ni", "Ni", "Ni", "Ni", "Ni", "Ni", "Ni", "Ni", "Ni", "Ni", "Ni", "Ni", "Ni", "Ni", "Ni", "Ni", "Ni", "Ni", "Ni"], "positions_angstrom": [[-1.575, 4.588, 14.995], [-6.389, 7.405, 15.01], [-7.999, 4.61, 14.886], [-4.789, 4.612, 15.063], [-8.015, 10.129, 14.989], [-3.196, 1.833, 14.907], [-3.185, 7.395, 14.888], [-3.191, 3.687, 13.382], [-7.98, 6.461, 13.375], [-1.597, 0.924, 13.328], [-6.391, 3.689, 13.378], [-1.594, 6.449, 13.372], [-6.395, 9.226, 13.378], [-4.789, 6.463, 13.381], [-7.985, 8.3, 12.172], [-4.8, 8.296, 12.164], [-6.384, 5.531, 12.18], [-3.198, 5.533, 12.181], [-4.789, 2.769, 12.182], [-1.596, 2.779, 12.163], [-1.586, 8.297, 12.16], [-1.597, 4.616, 11.071], [-6.39, 7.379, 11.072], [-7.982, 4.616, 11.062], [-4.791, 4.613, 11.078], [-7.984, 10.147, 11.071], [-3.198, 1.848, 11.064], [-3.194, 7.376, 11.062], [-3.195, 3.69, 9.363], [-7.989, 6.457, 9.363], [-1.598, 0.922, 9.363], [-6.391, 3.69, 9.363], [-1.598, 6.457, 9.363], [-6.391, 9.224, 9.363], [-4.793, 6.457, 9.363], [-1.598, 4.612, 7.686], [-6.391, 7.38, 7.686], [-7.988, 4.612, 7.686], [-4.793, 4.612, 7.686], [-7.988, 10.147, 7.686], [-3.195, 1.845, 7.686], [-3.195, 7.38, 7.686], [-7.989, 8.302, 6.503], [-4.793, 8.302, 6.503], [-6.391, 5.535, 6.503], [-3.195, 5.535, 6.503], [-4.793, 2.768, 6.503], [-1.598, 2.768, 6.503], [-0.0, 0.0, 6.503], [-3.196, 3.69, 5.5], [-7.989, 6.458, 5.5], [-1.598, 0.923, 5.5], [-6.391, 3.69, 5.5], [-1.598, 6.458, 5.5], [-6.391, 9.225, 5.5], [-4.794, 6.458, 5.5], [-3.707, 5.481, 16.921], [-2.062, 3.645, 16.929], [-0.459, 1.763, 16.946], [-7.652, 6.835, 16.834], [-6.066, 4.974, 16.919], [-4.44, 3.184, 16.898], [-2.861, 1.351, 16.945], [-2.905, 7.773, 16.946], [-1.306, 5.93, 16.828], [-6.866, 2.688, 16.94], [-6.86, 9.183, 16.787], [-5.282, 7.317, 16.919], [-3.96, 6.856, 18.92], [-2.341, 5.027, 18.907], [-0.733, 3.171, 18.905], [-7.931, 8.24, 18.869], [-6.35, 6.383, 18.905], [-4.738, 4.541, 18.927], [-3.127, 2.717, 18.919], [-1.543, 0.858, 18.92], [-1.544, 7.302, 18.906], [-7.129, 4.067, 18.922], [-5.518, 2.226, 18.898], [-5.548, 8.702, 18.897], [-4.203, 8.233, 20.899], [-2.605, 6.388, 20.899], [-1.007, 4.543, 20.899], [-8.197, 9.617, 20.899], [-6.599, 7.772, 20.899], [-5.002, 5.927, 20.899], [-3.404, 4.082, 20.899], [-1.806, 2.237, 20.899], [-0.208, 0.392, 20.899], [-7.398, 5.466, 20.899], [-5.8, 3.621, 20.899], [-4.203, 1.776, 20.899], [-3.67, 5.466, 22.9], [-2.072, 3.621, 22.9], [-0.475, 1.776, 22.9], [-7.664, 6.849, 22.9], [-6.067, 5.004, 22.9], [-4.469, 3.16, 22.9], [-2.871, 1.315, 22.9], [-2.871, 7.772, 22.9], [-1.274, 5.927, 22.9], [-6.866, 2.698, 22.9], [-6.866, 9.155, 22.9], [-5.268, 7.31, 22.9]]}, "structure_relaxed_by_DFT": {"cell_angstrom": [[-1.598, 8.302, 0.0], [-7.989, 2.767, 0.0], [0.0, 0.0, 28.4]], "elements": ["S", "S", "S", "S", "S", "S", "S", "Ti", "Ti", "Ti", "Ti", "Ti", "Ti", "Ti", "C", "C", "C", "C", "C", "C", "C", "Ti", "Ti", "Ti", "Ti", "Ti", "Ti", "Ti", "S", "S", "S", "S", "S", "S", "S", "Ti", "Ti", "Ti", "Ti", "Ti", "Ti", "Ti", "C", "C", "C", "C", "C", "C", "C", "Ti", "Ti", "Ti", "Ti", "Ti", "Ti", "Ti", "Ni", "Ni", "Ni", "Ni", "Ni", "Ni", "Ni", "Ni", "Ni", "Ni", "Ni", "Ni", "Ni", "Ni", "Ni", "Ni", "Ni", "Ni", "Ni", "Ni", "Ni", "Ni", "Ni", "Ni", "Ni", "Ni", "Ni", "Ni", "Ni", "Ni", "Ni", "Ni", "Ni", "Ni", "Ni", "Ni", "Ni", "Ni", "Ni", "Ni", "Ni", "Ni", "Ni", "Ni", "Ni", "Ni", "Ni", "Ni"], "positions_angstrom": [[-1.582, 4.58, 14.952], [-6.376, 7.396, 14.965], [-8.011, 4.601, 14.845], [-4.79, 4.611, 15.018], [-8.01, 10.144, 14.944], [-3.178, 1.817, 14.858], [-3.176, 7.396, 14.849], [-3.194, 3.677, 13.332], [-7.979, 6.454, 13.335], [-1.598, 0.917, 13.292], [-6.394, 3.687, 13.329], [-1.595, 6.442, 13.333], [-6.396, 9.224, 13.337], [-4.785, 6.458, 13.334], [-7.987, 8.298, 12.171], [-4.802, 8.29, 12.158], [-6.386, 5.528, 12.173], [-3.2, 5.53, 12.173], [-4.789, 2.767, 12.173], [-1.599, 2.777, 12.157], [-1.585, 8.293, 12.155], [-1.597, 4.614, 11.069], [-6.394, 7.374, 11.069], [-7.988, 4.615, 11.064], [-4.793, 4.61, 11.076], [-7.982, 10.141, 11.068], [-3.199, 1.839, 11.064], [-3.19, 7.374, 11.064], [-3.195, 3.69, 9.363], [-7.989, 6.457, 9.363], [-1.598, 0.922, 9.363], [-6.391, 3.69, 9.363], [-1.598, 6.457, 9.363], [-6.391, 9.224, 9.363], [-4.793, 6.457, 9.363], [-1.598, 4.612, 7.686], [-6.391, 7.38, 7.686], [-7.988, 4.612, 7.686], [-4.793, 4.612, 7.686], [-7.988, 10.147, 7.686], [-3.195, 1.845, 7.686], [-3.195, 7.38, 7.686], [-7.989, 8.302, 6.503], [-4.793, 8.302, 6.503], [-6.391, 5.535, 6.503], [-3.195, 5.535, 6.503], [-4.793, 2.768, 6.503], [-1.598, 2.768, 6.503], [0.0, 0.0, 6.503], [-3.196, 3.69, 5.5], [-7.989, 6.458, 5.5], [-1.598, 0.923, 5.5], [-6.391, 3.69, 5.5], [-1.598, 6.458, 5.5], [-6.391, 9.225, 5.5], [-4.794, 6.458, 5.5], [-3.713, 5.479, 16.938], [-2.064, 3.647, 16.932], [-0.454, 1.765, 16.943], [-7.651, 6.839, 16.832], [-6.058, 4.978, 16.936], [-4.452, 3.197, 16.93], [-2.87, 1.365, 16.939], [-2.915, 7.772, 16.944], [-1.312, 5.93, 16.831], [-6.872, 2.688, 16.939], [-6.865, 9.192, 16.799], [-5.288, 7.325, 16.929], [-3.959, 6.858, 18.924], [-2.34, 5.027, 18.914], [-0.734, 3.173, 18.907], [-7.934, 8.242, 18.874], [-6.352, 6.391, 18.913], [-4.74, 4.548, 18.944], [-3.132, 2.72, 18.922], [-1.545, 0.862, 18.919], [-1.547, 7.306, 18.908], [-7.13, 4.074, 18.924], [-5.526, 2.229, 18.907], [-5.549, 8.708, 18.902], [-4.206, 8.239, 20.914], [-2.609, 6.394, 20.914], [-1.011, 4.549, 20.914], [-8.201, 9.623, 20.914], [-6.603, 7.778, 20.914], [-5.005, 5.933, 20.914], [-3.408, 4.088, 20.914], [-1.81, 2.243, 20.914], [-0.212, 0.398, 20.914], [-7.402, 5.472, 20.914], [-5.804, 3.627, 20.914], [-4.206, 1.782, 20.914], [-3.674, 5.472, 22.915], [-2.076, 3.627, 22.915], [-0.478, 1.782, 22.915], [-7.668, 6.855, 22.915], [-6.07, 5.01, 22.915], [-4.473, 3.166, 22.915], [-2.875, 1.321, 22.915], [-2.875, 7.778, 22.915], [-1.277, 5.933, 22.915], [-6.869, 2.704, 22.915], [-6.869, 9.162, 22.915], [-5.272, 7.317, 22.915]]}, "notes_on_the_results": {"warnings": ["Some of the ceramic's atoms have moments in the joined cell, so its bare slab was relaxed with spin too, from those moments. That lowered it by 0.30 J/m², with moments that ended at up to 0.38 μB. The work to part allows for this, though only roughly, since the two cells' moments needn't be arranged alike. The ceramic's surface energy doesn't."]}, "run_times": ["search of a film's placings with PET-MAD (104 atoms): 47 s on 16 vCPUs (AMD EPYC).", "r²SCAN+rVV10 relaxation of a slab (104 atoms): 378 s on 60 vCPUs (AMD EPYC).", "r²SCAN+rVV10 relaxation of a slab, 5 runs (48 to 56 atoms): 66 to 568 s each on 16 vCPUs (AMD EPYC, Intel Xeon)."]}